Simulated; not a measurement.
{"formula": "CaAgIn", "space_group": "P-62m", "property": "orbital make-up of the electronic states", "method": {"name": "r²SCAN, with Löwdin's projections of the states", "program": "our DFT code", "known_error": "In our tests on 61 crystals, our DFT code and VASP agreed within 0.05 eV on a centre and 1 point on a share nine times in ten, but another choice of orbitals often changes a share by 10 to 60% of itself, and typically moves a centre by 0.1 eV, or by 0.3 for an early metal's d and 0.7 for a metal's p."}, "notes": ["Our DFT code projects the states on free atoms' orbitals, made orthogonal by Löwdin's method, and our own script averages over energy, so counts and shares are approximate.", "A shell's centre is the mean energy of the middle 80% of its filled states, over all its element's atoms, and its marks are the means around their 10% and 90% points. Its count includes its share of the bonds, so a formally empty shell has one too.", "Energies are from the Fermi level, and states are counted down to −12 eV, or −17 for In 5s and In 5p. A shell may have gaps between its marks, so its centre is a mean and needn't be a level. Weight in a distant band can pull a mark far out, and the centre too.", "Densities of states are of both spins, and are converged to about 5%, except beside narrow peaks and in dips. Those at the Fermi level are averaged over about 0.1 eV, so beside a steep edge they take in its tail.", "The rest of the states lies in shells that aren't named, such as most elements' outer s, or in no orbital, as between the atoms. Most metals' empty p shells aren't projected on, so their neighbours' counts and shares take in part of that weight.", "The empty d shell of Ca is projected on for the shares, and not for the counts.", "The d shell of Ca is wide enough to take in part of the neighbours' states, so its weight at the Fermi level can be too high.", "These states are calculated without spin–orbit coupling, which would split In 5p."], "caution": "The crystal's structure or ground state is in some doubt; see the notes after the results.", "values": {"filled_shells": {"Ag 4d": {"electrons_per_atom": 9.8, "centre_eV": -5.27, "lower_mark_eV": -5.8, "upper_mark_eV": -4.8}, "In 5s": {"electrons_per_atom": 1.5, "centre_eV": -5.42, "lower_mark_eV": -7.6, "upper_mark_eV": -1.7}, "In 5p": {"electrons_per_atom": 2.8, "centre_eV": -2.16, "lower_mark_eV": -5.6, "upper_mark_eV": -0.4}}, "states_at_the_fermi_level_per_eV_per_atom": 0.53, "mean_states_per_eV_per_atom_in_ranges_from_the_fermi_level": {"−1.5 to 0 eV": 0.43, "−0.3 to 0 eV": 0.47, "0 to 0.3 eV": 0.65, "0 to 1.5 eV": 0.43}, "shares_at_the_fermi_level_percent": {"In 5p": 42, "Ca 3d": 33, "In 5s": 3, "Ag 4d": 3, "the rest": 20}, "states_at_the_fermi_level_per_eV_per_atom_of_its_element": {"Ca 3d": 0.53, "Ag 4d": 0.044, "In 5s": 0.046, "In 5p": 0.66}}, "structure": {"cell": {"a": 7.827, "c": 4.137}, "sites": [["Ca", "3f", 0.4059, 0, 0], ["Ag", "1a", 0, 0, 0], ["Ag", "2d", "1/3", "2/3", 0.5], ["In", "3g", 0.7443, 0, 0.5]], "relaxed_in": "r²SCAN", "starting_structure": "a calculated one from the Alexandria database"}, "ground_state": {"method": "r²SCAN", "program": "our DFT code", "energy_above_hull_meV_per_atom": 19, "magnetic_order": "none"}, "notes_on_the_results": {"notes": ["Within 1.5 eV of the Fermi level the density of states, per eV and atom and averaged over about 0.1 eV, is highest (0.68) at +0.15 eV. It stays above half of that from −1.63 to +0.72 eV, which reaches beyond those 1.5 eV. Within 1.5 eV of the Fermi level it is lowest (0.26) at +1.05 eV.", "The remaining notes are on the crystal's structure and ground state.", "The crystal lies 19 meV per atom above another structure of this formula, one built by analogy with a form of CaAuIn, in space group Pnma."]}, "run_times": {"this_property": ["Our DFT code, r²SCAN single point with density of states, 2 runs (9 atoms, 324 k-points, 1,600-point k-mesh for the density of states): 24 to 27 s each on 16 vCPUs (AMD EPYC).", "Of these, the runs added for the analysis of the shells (methods run: r²SCAN) used 7.2 vCPU-minutes.", "Of these, the runs added for the analysis of the Fermi level (methods run: r²SCAN) used 6.4 vCPU-minutes.", "A calculation may also rest on runs that weren't added for it."]}}